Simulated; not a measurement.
{"formula": "KTbS2", "space_group": "R-3m", "property": "orbital make-up of the electronic states", "method": {"name": "r²SCAN+rVV10, with Löwdin's projections of the states", "program": "our DFT code", "known_error": "In our tests on 61 crystals, our DFT code and VASP agreed within 0.05 eV on a centre and 1 point on a share nine times in ten, but another choice of orbitals often changes a share by 10 to 60% of itself, and typically moves a centre by 0.1 eV, or by 0.3 for an early metal's d and 0.7 for a metal's p."}, "notes": ["Our DFT code projects the states on free atoms' orbitals, made orthogonal by Löwdin's method, and our own script averages over energy, so counts and shares are approximate.", "A shell's centre is the mean energy of the middle 80% of its filled states, over all its element's atoms, and its marks are the means around their 10% and 90% points. Its count includes its share of the bonds, so a formally empty shell has one too.", "Energies are from the valence-band top, and states are counted down to −17 eV. A shell may have gaps between its marks, so its centre is a mean and needn't be a level. Weight in a distant band can pull a mark far out, and the centre too.", "The shares of the highest filled and the lowest empty state are means over any states that are degenerate with them. Those within 0.3 eV can differ, since a flatter band nearby can outweigh that state.", "The rest of the states lies in shells that aren't named, such as most elements' outer s, or in no orbital, as between the atoms. Most metals' empty p shells aren't projected on, so their neighbours' counts and shares take in part of that weight.", "The d shell of Tb is wide enough to take in part of the neighbours' states, so its weight in the filled states can be too high.", "The remaining notes are on the crystal's structure and ground state.", "Tb is calculated as trivalent, with its 4f electrons held in the core, so their moment and levels are left out. Its PAW file is pslibrary's, regenerated with an added f projector that was set by agreement with VASP.", "The gap in r²SCAN+rVV10 is usually too narrow, but the 4f levels that are left out, above all Pr's and Tb's, can really lie inside a wide gap, and make the real one narrower still."], "structure": {"cell": {"a": 4.037, "c": 21.801}, "sites": [["K", "3a", 0, 0, 0], ["Tb", "3b", 0, 0, 0.5], ["S", "6c", 0, 0, 0.2351]], "relaxed_in": "r²SCAN+rVV10", "starting_structure": "a measured one from the Crystallography Open Database"}, "values": {"filled_shells": {"K 3p": {"electrons_per_atom": 6.0, "centre_eV": -12.71, "lower_mark_eV": -12.9, "upper_mark_eV": -12.3}, "Tb 5d": {"electrons_per_atom": 1.8, "centre_eV": null, "lower_mark_eV": null, "upper_mark_eV": -1.2}, "S 3p": {"electrons_per_atom": 4.9, "centre_eV": -1.44, "lower_mark_eV": -2.5, "upper_mark_eV": -0.5}}, "shares_within_0.3_eV_of_the_valence_band_top_percent": {"S 3p": 96, "Tb 5d": 2, "the rest": 2}, "shares_within_0.3_eV_of_the_conduction_band_bottom_percent": {"Tb 5d": 74, "S 3p": 9, "the rest": 18}, "shares_of_the_highest_filled_state_percent": {"S 3p": 99, "the rest": 1}, "shares_of_the_lowest_empty_state_percent": {"Tb 5d": 75, "S 3p": 7, "the rest": 18}}, "ground_state": {"method": "r²SCAN+rVV10", "program": "our DFT code", "energy_above_hull_meV_per_atom": 0, "magnetic_order_without_4f_moments": "none"}, "notes_on_the_results": {"notes": ["Part of Tb 5d lies far down, among the s bands, which pull its lower mark down to −11.1 eV, and can pull its centre too, which comes out at −2.83 eV, so neither is given as a value.", "The highest energy at which K 3p holds most of the states is −12.53 eV, and the next band begins 0.65 eV above that."]}, "run_times": {"this_property": ["Our DFT code, r²SCAN+rVV10 single point with density of states (4 atoms, 7×7×7 k-mesh, 16×16×16 k-mesh for the density of states): 9 s on 16 vCPUs (AMD EPYC)."]}}